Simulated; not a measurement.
{"material": "amorphous Hf₅₈Al₄₂ oxynitride with 7% N", "family": "amorphous high-κ oxides", "design": {"base": "Al", "second": "Hf", "second_percent": 58, "third": null, "third_percent": 0, "fourth": null, "fourth_percent": 0, "nitrogen": 7}, "nominal_atomic_percent": {"Al": 15.39, "Hf": 21.25, "N": 4.44, "O": 58.93}, "method": "One cell of this glass, which learned potentials quenched from the melt and DFT then relaxed. One cell's values scatter about the glass's. Springs kept the hot anions from pairing. So fast a quench leaves more disorder than a real glass has, and the composition may really crystallise or unmix. VASP then calculated the cells in r²SCAN+rVV10 at one k-point, without spin. A cell counts as relaxed if no force is over 0.15 eV/Å. A learned potential proposes how the ions follow a strain or a field, and directions in which it slides are pinned. That can leave one cell's modulus a fifth too high. The moduli are Voigt's averages, an upper bound. Neighbours are counted within 1.32 times the cation's usual distance to its three nearest anions, and their means are over the cations. The mean bond length averages each kind of bond's median. The formation energy is from the elements' crystals and molecules, whose runs had their own cutoff and k-meshes, with no correction. The electrons' responses are plain r²SCAN's. The spectrum is of independent electrons on a finer mesh, with the empty bands raised by HSE06's shift. Tauc's line is fitted where α is 30,000 to 200,000 per cm, and no gap is given where it ends well below the cells' lowest transitions. The index is at 633 nm, from ε∞ in a finite field, with that spectrum's dispersion.", "check_against_measurements": {"summary": "Against measurements on dense films and bulk glasses of oxides and oxynitrides, this method's mean error, and its root-mean-square error in a change, were: density 1% low and 5% (45 cases); Young's modulus 18% low and 21% (29 cases); index 1% high and 3% (34 cases); dielectric constant κ 3% low and 37% (76 cases); Tauc gap 13% low and 23% (31 cases, and 1 with no value). Over amorphous materials of all sorts, they were 1% high and 2% for 50 bond lengths, and 1% high and 13% for 53 coordination numbers. No formation energy or thermal conductivity was compared.", "properties": {"density": {"bar": "met", "least_change_taken_as_resolved": "12%"}, "Young's modulus": {"bar": "missed, with an error in a change of 21% (23% among films), against a bar of 11% and 64% for predicting no change", "least_change_taken_as_resolved": "26%"}, "refractive index": {"bar": "missed, with an error in a change of 4.1% among films, against a bar of 3.5% and 19% for predicting no change", "least_change_taken_as_resolved": "7%"}, "dielectric constant κ": {"bar": "missed, with an error in a change of 37% (45% among films), against a bar of 15% and 90% for predicting no change", "least_change_taken_as_resolved": "57%"}, "Tauc gap": {"bar": "missed, with an error in a change of 23%, against a bar of 9% and 39% for predicting no change", "least_change_taken_as_resolved": "26%"}, "mean bond length": {"bar": "missed, with an error in a change of 2.7% among films, against a bar of 2% and 22% for predicting no change", "least_change_taken_as_resolved": "4%"}, "mean coordination number": {"bar": "missed, with an error in a change of 13% (15% among films), against a bar of 10% and 69% for predicting no change", "least_change_taken_as_resolved": "17%"}}}, "atoms_in_the_cell": {"Al": 15, "Hf": 22, "N": 5, "O": 59}, "density_g_per_cm3": 7.182, "youngs_modulus_gpa": 118.506, "mean_coordination": 5.297, "mean_bond_length_angstrom": 1.999, "formation_energy_ev_per_atom": -3.353, "bulk_modulus_gpa": 119.904, "shear_modulus_gpa": 44.375, "failures": [], "structure_from_the_learned_potential": {"cubic_cell_side_angstrom": 10.737, "positions_angstrom": {"Al": [[1.621, 6.637, 5.076], [9.903, 8.721, 0.993], [1.655, 5.588, 2.306], [9.207, 0.74, 8.732], [8.409, 1.98, 4.866], [10.495, 2.737, 6.926], [7.381, 6.295, 6.956], [9.67, 9.885, 3.75], [10.406, 5.847, 7.129], [2.265, 3.202, 3.563], [10.214, 4.481, 4.35], [4.568, 9.442, 10.549], [2.279, 4.351, 6.785], [1.725, 7.84, 0.161], [1.52, 8.8, 3.298]], "Hf": [[1.477, 10.518, 9.486], [0.412, 2.26, 0.777], [1.331, 5.058, 9.605], [4.732, 8.521, 2.839], [0.557, 9.601, 6.413], [6.229, 9.066, 8.389], [8.88, 4.348, 9.257], [5.009, 5.994, 5.486], [8.093, 7.067, 3.46], [6.011, 1.228, 7.499], [9.555, 8.089, 8.761], [3.601, 2.959, 9.601], [7.229, 10.487, 2.466], [8.029, 3.839, 2.055], [5.522, 2.392, 4.433], [3.251, 0.795, 2.02], [3.687, 9.127, 6.286], [6.231, 2.046, 0.119], [7.252, 7.245, 0.457], [2.604, 1.31, 6.514], [4.895, 4.958, 1.845], [4.408, 6.241, 9.017]], "N": [[5.576, 7.919, 10.076], [2.189, 9.927, 7.552], [6.777, 8.474, 2.561], [3.187, 4.547, 8.37], [0.607, 4.26, 7.586]], "O": [[3.054, 4.529, 2.507], [5.197, 10.571, 9.359], [4.648, 7.831, 7.588], [9.232, 8.316, 4.382], [10.454, 0.929, 10.012], [5.847, 0.604, 3.603], [6.041, 3.214, 1.793], [5.187, 4.53, 4.198], [3.773, 2.192, 3.45], [6.998, 6.544, 5.235], [2.164, 3.113, 5.465], [9.765, 3.043, 5.306], [9.067, 7.258, 1.619], [1.268, 6.16, 0.729], [8.483, 8.722, 10.384], [7.46, 2.896, 3.74], [6.882, 5.721, 1.871], [7.564, 0.171, 8.406], [10.34, 6.189, 9.007], [0.823, 4.35, 3.28], [7.778, 3.375, 10.644], [5.59, 2.548, 8.974], [4.686, 4.869, 10.585], [2.916, 5.709, 5.809], [10.397, 3.975, 10.431], [8.555, 0.381, 4.212], [1.885, 0.713, 0.484], [1.723, 6.976, 3.382], [8.915, 5.142, 3.422], [0.319, 8.711, 10.081], [2.54, 6.815, 9.521], [9.292, 9.998, 2.054], [4.25, 1.886, 0.551], [8.72, 5.233, 7.231], [9.576, 2.631, 1.932], [0.555, 9.97, 4.295], [0.847, 8.64, 1.669], [5.466, 10.133, 6.779], [7.763, 7.869, 7.699], [2.602, 1.536, 8.6], [7.094, 1.968, 6.029], [0.131, 5.757, 5.393], [5.779, 5.576, 7.349], [0.517, 1.15, 6.572], [7.314, 0.598, 0.724], [4.876, 10.086, 1.414], [2.829, 9.208, 10.447], [4.284, 6.906, 1.914], [7.809, 5.964, 9.812], [1.932, 8.293, 5.466], [10.613, 7.702, 7.024], [4.527, 7.845, 4.768], [2.99, 9.652, 2.918], [1.531, 1.935, 2.529], [9.194, 2.434, 8.117], [4.552, 2.125, 6.31], [10.051, 10.018, 8.046], [1.998, 3.47, 10.721], [3.242, 0.021, 5.254]]}}, "structure_relaxed_by_dft": {"cubic_cell_side_angstrom": 10.732, "positions_angstrom": {"Al": [[1.618, 6.637, 5.08], [9.899, 8.711, 0.989], [1.658, 5.587, 2.305], [9.202, 0.734, 8.726], [8.405, 1.983, 4.857], [10.48, 2.738, 6.918], [7.367, 6.286, 6.954], [9.665, 9.886, 3.745], [10.395, 5.837, 7.124], [2.262, 3.202, 3.56], [10.208, 4.479, 4.344], [4.568, 9.449, 10.544], [2.282, 4.345, 6.777], [1.725, 7.839, 0.168], [1.526, 8.799, 3.304]], "Hf": [[1.478, 10.515, 9.48], [0.417, 2.264, 0.775], [1.33, 5.058, 9.601], [4.724, 8.52, 2.825], [0.547, 9.591, 6.402], [6.226, 9.067, 8.384], [8.873, 4.344, 9.251], [5.003, 5.995, 5.474], [8.096, 7.062, 3.468], [6.004, 1.233, 7.489], [9.548, 8.073, 8.762], [3.603, 2.953, 9.599], [7.229, 10.487, 2.466], [8.029, 3.84, 2.056], [5.519, 2.389, 4.432], [3.256, 0.806, 2.016], [3.687, 9.113, 6.283], [6.236, 2.045, 0.115], [7.242, 7.241, 0.47], [2.592, 1.305, 6.508], [4.897, 4.941, 1.846], [4.403, 6.225, 9.01]], "N": [[5.566, 7.923, 10.068], [2.186, 9.918, 7.544], [6.775, 8.462, 2.548], [3.179, 4.541, 8.365], [0.605, 4.255, 7.583]], "O": [[3.054, 4.526, 2.51], [5.199, 10.583, 9.356], [4.65, 7.815, 7.578], [9.232, 8.321, 4.392], [10.45, 0.93, 10.0], [5.833, 0.6, 3.604], [6.046, 3.211, 1.791], [5.185, 4.531, 4.183], [3.772, 2.199, 3.447], [6.993, 6.544, 5.23], [2.157, 3.117, 5.45], [9.755, 3.051, 5.3], [9.063, 7.245, 1.619], [1.269, 6.158, 0.73], [8.481, 8.714, 10.386], [7.453, 2.886, 3.73], [6.874, 5.72, 1.89], [7.564, 0.161, 8.388], [10.321, 6.171, 9.005], [0.821, 4.349, 3.272], [7.779, 3.379, 10.643], [5.586, 2.549, 8.969], [4.676, 4.847, 10.578], [2.919, 5.72, 5.823], [10.39, 3.977, 10.433], [8.544, 0.38, 4.212], [1.893, 0.725, 0.478], [1.735, 6.972, 3.384], [8.905, 5.139, 3.428], [0.315, 8.695, 10.081], [2.541, 6.814, 9.52], [9.281, 9.985, 2.05], [4.254, 1.895, 0.562], [8.708, 5.226, 7.227], [9.584, 2.639, 1.947], [0.555, 9.975, 4.288], [0.845, 8.632, 1.676], [5.448, 10.135, 6.786], [7.749, 7.855, 7.707], [2.602, 1.528, 8.596], [7.091, 1.963, 6.018], [0.128, 5.754, 5.388], [5.766, 5.567, 7.337], [0.503, 1.148, 6.566], [7.336, 0.611, 0.725], [4.894, 10.092, 1.411], [2.828, 9.208, 10.443], [4.296, 6.896, 1.897], [7.791, 5.956, 9.813], [1.928, 8.298, 5.453], [10.622, 7.686, 7.034], [4.526, 7.84, 4.75], [2.99, 9.653, 2.906], [1.535, 1.939, 2.52], [9.181, 2.43, 8.114], [4.542, 2.121, 6.31], [10.05, 10.003, 8.045], [1.998, 3.469, 10.717], [3.249, 0.021, 5.248]]}}, "run_times": ["melt and quench on the learned potential PET-MAD-S 1.6 (with VASP's single points, to correct its pressure), 6 runs (101 atoms): 5,407 to 6,316 s each on 4 vCPUs (Intel Xeon).", "r²SCAN+rVV10 relaxation in VASP, 6 runs (101 atoms): 312 to 595 s each on 16 vCPUs (AMD EPYC).", "r²SCAN response to a field in VASP, 4 runs (101 atoms): 890 to 1,664 s each on 16 vCPUs (AMD EPYC, Intel Xeon).", "r²SCAN+rVV10 force constants in VASP, 4 runs (101 atoms): 515 to 712 s each on 16 vCPUs (AMD EPYC, Intel Xeon).", "r²SCAN+rVV10 elastic constants in VASP, 6 runs (101 atoms): 848 to 1,304 s each on 16 vCPUs (AMD EPYC, Intel Xeon).", "HSE06 levels in VASP, 4 runs (101 atoms): 130 to 341 s each on 16 vCPUs (AMD EPYC, Intel Xeon).", "r²SCAN optical spectrum in VASP, 4 runs (101 atoms): 463 to 700 s each on 16 vCPUs (AMD EPYC)."]}